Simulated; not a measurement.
{"material": "amorphous SiO₂/largely crystalline HfO₂ with an oxide layer of 50% Mo and 50% P", "family": "dipole layers between amorphous silica and largely crystalline hafnia", "design": {"dopant": "Mo", "codopant": "P", "share": 50}, "added_cations_1e14_per_cm2": {"Mo": 3.63, "P": 3.63}, "method": "Learned potentials made this structure. NEP89 quenched the two films, and PET-MAD relaxed them, and then, with every mass set to 25 u, melted the middle of the stack at 5000 K, held it at 3200 K for 4.5 ps, cooled it to 1400 K in 9 ps and then to 100 K, and relaxed it. r²SCAN at 500 eV (PAW, Γ point, dipole correction) then relaxed it for up to 12 steps, towards 0.12 eV/Å. Atoms tagged 0 stayed where the potentials put them, and those tagged 2 moved as one body. The undoped stacks' and crystalline oxides' values were calculated beforehand in the DFT code, with the same PAW files. A threshold shift is the vacuum step of a blank, which is the same stack with a layer of HfO₂, less this stack's. In trials with P alone, no chain of bonds joined the silica to the hafnia in 3 of 16 cells. The shift of such a cell is that of two separate faces with the oxide between them, and not of a bonded gate stack.", "check_against_measurements": "This method missed its check: for six elements, differences between mean shifts were 0.32 V off, where 0.25 was allowed and predicting no change gives 0.44. That supports a large change's direction, and not its size. The other quantities are unchecked. No measured shift was compared for Mo. No measured shift was compared for P.", "limits": "There is no silicon channel, gate metal or fixed charge, and the layer was put at the interface by hand. The potentials have no explicit long-range electrostatics. PET-MAD's energies favour large dipoles more than r²SCAN's do, so it probably exaggerates differences between layers. The slab's free faces can set its gap. The melt's height is fixed by an assumed volume for each oxide, which the added thickness mostly repeats.", "note": "This is one small glass. Its step scatters from glass to glass by 0.6 to 1.2 V, depending on the layer, so only the mean of many is a prediction. A state's shares are as the DFT code divides it among the atoms, and another division would give other shares.", "zero_of_the_shifts": "The blank only adds HfO₂ to HfO₂, which should shift nothing, yet its vacuum step lies 0.26 ± 0.05 V from that of the stack with no layer, for an unknown cause. So the zero of these shifts is unsure by about that much, and those from the blank were mostly more negative than the measured ones.", "threshold_shift_of_all_cells_V": {"mean": -0.335, "standard_error": 0.084, "cells": 124, "mean_from_the_stack_with_no_layer": -0.061}, "r2SCAN": {"vacuum_step_hafnia_less_silica_eV": -1.607, "slab_gap_eV": 2.072, "highest_filled_state_shares": {"O": 0.95, "Si": 0.0, "Hf": 0.05, "Mo": 0.0, "P": 0.0}, "lowest_empty_state_shares": {"O": 0.37, "Si": 0.0, "Hf": 0.04, "Mo": 0.59, "P": 0.0}, "threshold_shift_V": -0.299, "largest_force_left_eV_per_angstrom": 0.796, "dopants": {"Mo": {"effective_coordination_number": 4.25, "oxygen_bond_angstrom": 1.796, "share_of_its_oxygens_on_Si": 0.12, "share_of_its_oxygens_on_Hf": 0.76}, "P": {"effective_coordination_number": 3.92, "oxygen_bond_angstrom": 1.541, "share_of_its_oxygens_on_Si": 0.19, "share_of_its_oxygens_on_Hf": 0.75}}, "Si_O_Si_bridges": 44, "oxygens_on_one_Si": 8, "O_O_bonds": 0}, "structure_from_the_learned_potentials": {"cell_angstrom": [10.5, 10.5, 31.0], "elements": "O O O O O Si O Si O O O O Si O Si O Si O Si O O O O Si O Si Si Si O Si O O O Si O Si Si O Si Si O O Si O O Si O Si O O O O O O O Si Si O O O O Si O O O O O O Si O O Si O Hf O O O O Hf Hf O O Hf O O Hf O O Hf O Hf O O O O O Hf O Hf O O O O O O O Hf O O O Hf Hf Hf O O Hf O Hf Hf O O O Hf Hf Hf O O O O O O Hf Hf Hf O O Hf O O O O O O Hf O O O Mo O Mo O P O O O O Mo O O O O O P O O O O O O O O Mo P P", "tags": "000101110101011001100000000101101110000000101101110011000101111110111101122221211211221121212222121122221221211221121212221111222112111211111212111111111111111111111111111111", "positions_angstrom": [[1.98, 3.914, 8.083], [7.871, 2.614, 8.201], [5.545, 5.747, 6.705], [4.323, 6.907, 9.057], [4.013, 0.08, 6.125], [1.003, 0.548, 12.295], [3.472, 5.037, 10.604], [0.184, 5.197, 11.785], [9.98, 6.447, 5.324], [9.932, 0.097, 12.378], [4.756, 4.007, 8.473], [7.991, 1.992, 12.604], [0.583, 4.335, 8.813], [5.845, 8.639, 10.614], [3.194, 8.954, 12.012], [0.914, 9.46, 9.063], [7.845, 2.907, 6.586], [1.141, 1.898, 13.167], [2.109, 10.411, 9.65], [8.814, 4.104, 6.065], [8.344, 1.584, 5.751], [6.611, 7.559, 8.382], [1.002, 4.284, 5.67], [5.262, 9.753, 6.741], [1.362, 9.98, 6.549], [8.335, 0.04, 6.273], [10.143, 5.045, 6.164], [8.461, 0.571, 11.856], [5.351, 8.254, 6.118], [3.862, 4.635, 14.562], [7.355, 9.922, 12.179], [2.798, 0.661, 8.377], [9.754, 3.934, 12.244], [6.182, 8.747, 12.234], [2.012, 9.827, 12.754], [9.176, 7.733, 5.962], [5.084, 4.227, 6.903], [10.095, 8.07, 7.259], [2.203, 3.553, 6.495], [0.196, 9.522, 7.614], [6.27, 3.27, 6.335], [4.989, 9.603, 8.328], [1.336, 2.87, 14.446], [9.394, 0.018, 7.528], [8.707, 0.987, 10.268], [4.639, 5.345, 9.539], [2.123, 1.965, 6.19], [3.03, 5.753, 11.996], [6.593, 7.108, 12.397], [6.001, 5.528, 10.435], [6.756, 10.362, 6.612], [8.835, 9.25, 5.344], [2.847, 7.363, 11.918], [4.652, 9.148, 12.718], [10.26, 2.956, 8.986], [2.582, 0.539, 6.778], [6.294, 7.138, 6.835], [3.181, 9.498, 10.461], [7.734, 7.048, 6.154], [4.083, 5.421, 13.173], [8.029, 3.446, 10.431], [8.217, 3.493, 12.01], [5.376, 4.008, 14.854], [10.155, 6.383, 12.79], [1.438, 0.903, 10.753], [10.331, 5.324, 7.766], [0.319, 4.097, 14.7], [0.529, 5.169, 10.2], [8.797, 2.415, 9.469], [2.88, 3.368, 14.411], [3.7, 4.014, 6.087], [5.355, 8.228, 9.173], [4.772, 6.493, 18.955], [1.836, 7.381, 24.149], [5.334, 0.698, 25.676], [0.086, 1.011, 23.85], [5.333, 3.505, 25.614], [8.56, 0.18, 22.04], [8.837, 2.13, 24.144], [3.766, 3.098, 21.162], [8.857, 5.184, 22.117], [1.834, 0.698, 25.672], [0.435, 5.343, 21.858], [5.317, 10.34, 22.027], [5.337, 8.758, 25.623], [5.337, 7.382, 24.153], [3.86, 4.283, 19.592], [10.379, 6.265, 20.103], [3.587, 10.046, 25.248], [2.023, 2.37, 19.666], [0.088, 10.048, 25.246], [10.401, 4.529, 18.067], [3.585, 1.012, 23.856], [8.836, 5.945, 25.674], [5.331, 5.944, 25.676], [7.09, 8.79, 23.671], [3.736, 9.312, 21.645], [0.086, 6.264, 23.854], [6.854, 0.86, 21.384], [0.027, 3.511, 20.692], [1.834, 5.944, 25.67], [3.585, 6.265, 23.854], [1.832, 3.505, 25.609], [7.085, 6.266, 23.861], [1.839, 9.883, 21.764], [3.579, 3.534, 23.659], [0.083, 4.794, 25.239], [4.679, 7.552, 21.741], [0.085, 8.785, 23.668], [2.05, 6.345, 18.48], [6.614, 6.139, 18.317], [3.582, 4.795, 25.24], [5.334, 2.13, 24.147], [7.878, 2.675, 20.884], [2.329, 4.627, 21.518], [7.087, 10.048, 25.252], [5.562, 2.428, 22.04], [1.834, 2.13, 24.14], [7.109, 4.359, 21.694], [1.839, 8.756, 25.618], [8.834, 3.506, 25.613], [0.081, 3.536, 23.656], [8.829, 3.316, 19.1], [3.639, 5.089, 17.735], [10.376, 9.834, 21.793], [0.042, 1.077, 20.712], [7.084, 3.539, 23.661], [7.086, 1.015, 23.863], [8.837, 8.757, 25.626], [7.541, 4.958, 19.728], [9.295, 7.128, 18.14], [7.084, 4.795, 25.245], [3.68, 6.072, 20.869], [6.973, 0.537, 17.292], [5.114, 4.919, 21.656], [8.84, 0.699, 25.674], [9.734, 5.771, 14.577], [7.954, 4.34, 17.346], [6.69, 7.251, 16.619], [9.111, 7.834, 21.93], [1.789, 6.982, 22.002], [3.594, 8.788, 23.666], [7.321, 7.652, 19.706], [8.837, 7.384, 24.154], [4.972, 0.436, 17.582], [3.462, 5.577, 15.792], [7.189, 4.713, 12.432], [9.028, 7.604, 20.146], [6.99, 2.081, 15.907], [6.862, 3.855, 15.927], [7.808, 9.446, 16.461], [0.962, 2.257, 20.744], [7.884, 1.803, 18.371], [1.676, 4.994, 12.41], [6.392, 0.002, 19.452], [10.354, 2.074, 18.22], [0.338, 6.18, 17.876], [4.502, 1.566, 19.835], [6.542, 8.663, 14.436], [1.12, 1.859, 15.724], [8.65, 7.423, 15.13], [8.396, 6.255, 10.787], [4.842, 0.27, 19.121], [5.6, 4.64, 17.262], [8.019, 4.585, 14.803], [2.66, 3.372, 17.355], [0.479, 6.426, 16.13], [3.995, 9.602, 19.578], [9.837, 9.14, 19.854], [1.897, 2.196, 21.999], [2.146, 0.434, 17.812], [1.499, 1.962, 17.533], [7.392, 8.191, 15.572], [7.115, 5.975, 11.441]]}, "structure_after_r2SCAN": {"cell_angstrom": [10.5, 10.5, 31.0], "elements": "O O O O O Si O Si O O O O Si O Si O Si O Si O O O O Si O Si Si Si O Si O O O Si O Si Si O Si Si O O Si O O Si O Si O O O O O O O Si Si O O O O Si O O O O O O Si O O Si O Hf O O O O Hf Hf O O Hf O O Hf O O Hf O Hf O O O O O Hf O Hf O O O O O O O Hf O O O Hf Hf Hf O O Hf O Hf Hf O O O Hf Hf Hf O O O O O O Hf Hf Hf O O Hf O O O O O O Hf O O O Mo O Mo O P O O O O Mo O O O O O P O O O O O O O O Mo P P", "tags": "000101110101011001100000000101101110000000101101110011000101111110111101122221211211221121212222121122221221211221121212221111222112111211111212111111111111111111111111111111", "positions_angstrom": [[1.98, 3.914, 8.083], [7.871, 2.614, 8.201], [5.545, 5.747, 6.705], [4.373, 6.858, 9.17], [4.013, 0.08, 6.125], [1.155, 0.388, 12.35], [3.796, 4.897, 10.783], [0.462, 5.04, 11.852], [9.98, 6.447, 5.324], [10.041, 0.099, 12.407], [4.756, 4.007, 8.473], [8.112, 2.01, 12.645], [0.583, 4.335, 8.813], [5.992, 8.758, 10.47], [3.325, 8.797, 12.009], [0.914, 9.46, 9.063], [7.845, 2.907, 6.586], [1.475, 1.605, 13.351], [2.166, 10.335, 9.654], [8.814, 4.104, 6.065], [8.344, 1.584, 5.751], [6.611, 7.559, 8.382], [1.002, 4.284, 5.67], [5.262, 9.753, 6.741], [1.362, 9.98, 6.549], [8.335, 0.04, 6.273], [10.143, 5.045, 6.164], [8.572, 0.593, 11.899], [5.351, 8.254, 6.118], [4.3, 4.316, 14.78], [7.454, 9.935, 12.256], [2.798, 0.661, 8.377], [9.977, 3.79, 12.244], [6.293, 8.796, 12.03], [2.087, 9.578, 12.742], [9.176, 7.733, 5.962], [5.084, 4.227, 6.903], [10.095, 8.07, 7.259], [2.203, 3.553, 6.495], [0.196, 9.522, 7.614], [6.27, 3.27, 6.335], [4.989, 9.603, 8.328], [1.736, 2.568, 14.619], [9.394, 0.018, 7.528], [8.742, 1.0, 10.302], [4.799, 5.301, 9.606], [2.123, 1.965, 6.19], [3.334, 5.56, 12.191], [6.7, 7.21, 12.361], [6.221, 5.544, 10.434], [6.756, 10.362, 6.612], [8.835, 9.25, 5.344], [3.156, 7.178, 12.054], [4.821, 9.119, 12.672], [10.26, 2.956, 8.986], [2.582, 0.539, 6.778], [6.294, 7.138, 6.835], [3.219, 9.313, 10.43], [7.734, 7.048, 6.154], [4.33, 5.216, 13.419], [8.114, 3.474, 10.477], [8.391, 3.509, 12.051], [5.826, 3.68, 14.982], [10.424, 6.166, 12.918], [1.591, 0.8, 10.827], [10.331, 5.324, 7.766], [0.676, 3.765, 14.745], [0.676, 5.104, 10.243], [8.806, 2.419, 9.474], [3.275, 3.078, 14.554], [3.7, 4.014, 6.087], [5.344, 8.219, 9.128], [5.405, 5.907, 19.337], [2.61, 6.713, 24.467], [6.107, 0.03, 25.994], [0.859, 0.344, 24.168], [6.106, 2.837, 25.932], [9.362, -0.438, 22.419], [9.61, 1.463, 24.462], [4.533, 2.478, 21.439], [9.593, 4.422, 22.426], [2.607, 0.03, 25.99], [1.138, 4.618, 22.167], [6.083, 9.725, 22.415], [6.111, 8.09, 25.941], [6.11, 6.714, 24.471], [4.517, 3.684, 19.887], [11.062, 5.553, 20.423], [4.36, 9.379, 25.566], [2.737, 1.669, 19.885], [0.861, 9.381, 25.564], [10.882, 4.056, 18.23], [4.359, 0.345, 24.174], [9.61, 5.278, 25.992], [6.104, 5.277, 25.994], [7.863, 8.122, 23.989], [4.54, 8.688, 21.976], [0.859, 5.597, 24.172], [7.646, 0.179, 21.701], [0.805, 2.873, 20.966], [2.608, 5.277, 25.988], [4.359, 5.597, 24.172], [2.606, 2.837, 25.927], [7.858, 5.598, 24.179], [2.648, 9.267, 22.176], [4.352, 2.867, 23.977], [0.856, 4.126, 25.557], [5.466, 6.908, 22.1], [0.859, 8.117, 23.986], [2.682, 5.77, 18.638], [7.236, 5.496, 18.724], [4.355, 4.127, 25.558], [6.108, 1.463, 24.465], [8.633, 1.946, 21.072], [3.07, 3.962, 21.856], [7.86, 9.38, 25.57], [6.375, 1.792, 22.345], [2.608, 1.462, 24.458], [7.833, 3.591, 21.966], [2.612, 8.088, 25.936], [9.608, 2.839, 25.931], [0.854, 2.868, 23.974], [9.463, 2.657, 19.256], [4.26, 4.545, 18.032], [11.191, 9.234, 22.132], [0.803, 0.443, 21.036], [7.857, 2.871, 23.979], [7.859, 0.348, 24.181], [9.611, 8.089, 25.944], [8.15, 4.213, 20.001], [10.336, 6.836, 18.4], [7.857, 4.128, 25.563], [4.407, 5.438, 21.253], [7.571, 0.008, 17.263], [5.846, 4.225, 21.966], [9.614, 0.031, 25.992], [10.139, 5.463, 14.714], [8.474, 3.837, 17.464], [7.505, 6.868, 17.273], [9.881, 7.165, 22.257], [2.575, 6.333, 22.295], [4.368, 8.121, 23.984], [8.238, 6.929, 19.973], [9.61, 6.716, 24.472], [5.682, -0.179, 17.917], [3.944, 5.128, 16.116], [7.471, 4.831, 12.479], [9.925, 6.984, 20.478], [7.483, 1.672, 15.973], [7.36, 3.444, 16.044], [8.932, 8.953, 17.313], [1.73, 1.615, 21.012], [8.374, 1.329, 18.392], [1.947, 4.788, 12.462], [7.18, -0.589, 19.782], [11.009, 1.486, 18.518], [1.034, 5.644, 17.918], [5.272, 0.966, 20.157], [7.183, 8.831, 15.692], [1.58, 1.612, 15.957], [9.183, 7.149, 15.469], [8.574, 6.425, 10.803], [5.653, -0.333, 19.456], [6.17, 4.207, 17.432], [8.454, 4.268, 14.886], [3.36, 2.804, 17.612], [1.075, 5.91, 16.176], [4.774, 9.017, 19.921], [10.78, 8.52, 20.246], [2.675, 1.545, 22.267], [2.785, -0.085, 17.783], [2.134, 1.457, 17.73], [8.207, 7.927, 16.38], [7.319, 6.05, 11.443]]}, "run_times": ["melt and quench of 2 cells with the learned potential PET-MAD, 64 runs (174 atoms): 2,265 to 5,448 s each on 4 vCPUs (AMD EPYC, Intel Xeon).", "r²SCAN relaxation, 127 runs (174 atoms): 117 to 1,138 s each on 16 vCPUs (AMD EPYC, Intel Xeon).", "HSE06 single point, 4 runs (174 atoms): 547 to 857 s each on 16 vCPUs (AMD EPYC)."]}